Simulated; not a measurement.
{"stack_from_the_bottom_up": "W(110) | about 3 S atoms per nm² | W(110)", "subject": "The electrical resistance and the adhesion of a join that holds foreign atoms, such as an etch, a precursor or the air leaves, as at the floor of a via in a chip's wiring.", "series": ["Conductors on both sides of about 3 S atoms per nm² (what changes is the conductor)", "S between two crystals of W(110) (what changes is its amount)", "About 3 foreign atoms per nm² between two crystals of W(110) (what changes is their element)"], "method": {"structure": "Plane-wave PAW r²SCAN in our DFT code, at 0 K, with a smooth cutoff centred on 450 eV and no spin–orbit coupling. The slab has 81 atoms and 57 Å², with vacuum beyond it and a dipole correction. Its crystals share one plane lattice, at which each bulk was relaxed along the normal. Each lead's outer planes keep that bulk's spacing, and the upper ones move as one block. The rest was relaxed with 14 k-points in the plane and 0.2 eV of Gaussian smearing, without spin.", "search": "The learned potentials PET-MAD-XS and PET-MAD proposed forms, in 990 relaxations and short anneals. Those varied each crystal's translation and twin, the foreign atoms' places, and the number of each lead's atoms at its face (by whole formula units), which come from or go to its bulk. 4 of 4 independent searches ended within 0.01 J/m² of PET-MAD's lowest. r²SCAN relaxed 5 forms, and the lowest that kept both leads' crystals whole is given. The faces, their orientation and the repeat were chosen, and the foreign atoms were kept at the join and from forming a gas's molecules, so their loss wasn't tried.", "resistance": "Landauer transmission at zero bias between two semi-infinite perfect crystals, from plane-wave PAW DFT in our DFT code, in r²SCAN, PBEsol, LAK (the meta-GGA of Lebeda, Aschebrock and Kümmel) and PBEsol+SOC (with spin–orbit coupling), all on one structure. The junction's potential comes from a slab of 161 atoms, with about 15 Å or more of each crystal, k-points that span 38 Å or more, a Gaussian smearing of 0.1 eV and no search for lower electronic states. Each crystal's potential comes from a bulk run of its own. The plane waves fade out smoothly around 330 eV in r²SCAN, 330 eV in PBEsol, 570 eV in LAK and 330 eV in PBEsol+SOC. The conductance per area, G, is averaged over the electrons' energies at 300 K, with the atoms at rest, and is summed over 100 inequivalent k-points in r²SCAN, on a fixed mesh of 14×14. With G₁ and G₂ the perfect crystals' ballistic conductances, the specific resistance is 1/G − (1/G₁ + 1/G₂)/2, a formula that takes the arriving electrons' directions to be randomised. 1 fΩ m² is 10⁻¹⁵ Ω m².", "adhesion": "The work of separation is the least that was found for a cut at the join, with the foreign atoms free to take any place on either face, so a fast crack may need more. The leads' atoms only relax after each such move, though that can rebuild a face. None comes from or goes to the bulk on parting, so the faces keep any vacancies of the join. The potentials relaxed 812 partings, and r²SCAN their best 6. Those came from two independent searches, whose works agreed within 0.01 J/m². They tried other places for the foreign atoms only in cuts that ran among them or within about a plane of the nearest, though then from any depth, and only relaxed the other cuts. Each half keeps the stack's plane lattice, and was shaken and relaxed by r²SCAN, with no other search for reconstructions. The energies are single points with 30 k-points and 0.15 eV of smearing, extrapolated to none, each with a search for lower electronic states, which tries other magnetic orders in r²SCAN only. PBEsol and RPBE use r²SCAN's structures, scaled evenly to their own mean volume of the two leads."}, "checks_and_errors": {"resistance": "This method missed its lab check. On sharp joins of 27 pairs of elemental metals, the main method differed from the resistances measured in cold, mostly sputtered multilayers by a factor of 1.8 on average, with 16 too high, and several off by over threefold. A magnet counted by a quarter of the sum of its two spins' resistances. Without the 4 pairs that mix most in those samples the mean factor was 1.6. Where two pairs' measurements differ by over 75%, it ordered them rightly 83% of the time. Through a layer of h-BN it was many orders of magnitude under the one measurement, whose transferred sheet may not have been in clean contact. We found no usable measurement for a conducting liner, a residue or a compound's join. As a second code, SIESTA with TBtrans repeated 88 of our smaller junctions in PBEsol, on the same structures and by the same formula. Of those, 53 had a liner or residue, and 81 were drawn at random. It gave no result on 2 more. It hadn't finished 2 more. Our DFT code's whole resistance differed from SIESTA's by a median 1.9%, and by at most 17%.", "adhesion": "Works of adhesion missed our lab check, on 12 similar pairs, nearly all with Cu. Clean cells at 0 K differed from the measurements, most of which were made hot, by 99% of their size on average (10 too high).", "our_tests_of_these_stacks": "In 12 stacks, longer leads with refined k-points moved the resistance by under 4%, but by 9% through graphene. In eight, denser k-points moved the work by under 1%. The structure is far less sure. Nearly tied forms have differed twofold in resistance. In ten such joins a repeat of 1.6 to 2 times the area, with nearly the same amount, changed the resistance by a median 11% and by up to 33%. It changed the work by a median 11% and by up to 43%, except that the weakest join's doubled. Those changes include any misses of the searches. In 12 drawn at random, a search of twice the effort from another seed ended over 0.01 J/m² lower twice and higher twice, by up to 0.09 J/m² (about 4% of a typical work). ", "limits": "A join with foreign atoms is in the lowest form that was found with the conductors' faces free to rearrange, and not as a process would leave it. Leads of one conductor are aligned or twinned, so their clean join has no ordinary grain boundary and little or no resistance, whereas two conductors' has its own. The repeat is too small for wide islands. Semilocal functionals can make an oxide or a halide conduct too well."}, "layers_in_r²SCAN": {"lower W": {"crystal": "bcc", "surface_cells": 8, "principal_strains_in_the_plane_percent": [0.0, 0.0], "strain_along_the_normal_percent": 0.0}, "S": {"atoms": {"S": 2}, "atoms_per_nm2": 3.5, "range_of_their_heights_A": 1.56}, "upper W": {"crystal": "bcc", "surface_cells": 8, "principal_strains_in_the_plane_percent": [0.0, 0.0], "strain_along_the_normal_percent": 0.0, "least_angle_between_its_closest_rows_and_those_of_the_crystal_below_deg": 0}, "the_conductor's_atoms_at_the_join_beyond_two_perfect_faces": -1}, "resistance": {"by_method": {"r²SCAN": {"specific_resistance_fOhm_m2": 0.602, "conductance_per_fOhm_m2": 0.5403, "perfect_crystal's_ballistic_conductance_per_fOhm_m2": 0.8, "percent_of_channels_reflected": 32.5, "change_in_the_resistance_on_every_other_k_point_percent": -3.9}, "PBEsol": {"specific_resistance_fOhm_m2": 0.553, "conductance_per_fOhm_m2": 0.5967, "perfect_crystal's_ballistic_conductance_per_fOhm_m2": 0.89, "percent_of_channels_reflected": 33.0, "change_in_the_resistance_on_every_other_k_point_percent": 1.5}, "LAK": {"specific_resistance_fOhm_m2": 0.649, "conductance_per_fOhm_m2": 0.4797, "perfect_crystal's_ballistic_conductance_per_fOhm_m2": 0.697, "percent_of_channels_reflected": 31.1, "change_in_the_resistance_on_every_other_k_point_percent": 5.9}, "PBEsol+SOC": {"specific_resistance_fOhm_m2": 0.707, "conductance_per_fOhm_m2": 0.4888, "perfect_crystal's_ballistic_conductance_per_fOhm_m2": 0.747, "percent_of_channels_reflected": 34.5, "change_in_the_resistance_on_every_other_k_point_percent": -5.5}}, "range_across_methods_as_percent_of_their_mean": 24.5, "what_it_adds_to_a_via_of_10_by_10_nm_in_r²SCAN_ohm": 6.02}, "adhesion": {"the weakest cut": {"work_of_separation_J_m2": {"r²SCAN": 4.59, "PBEsol": 4.96, "RPBE": 3.88}, "S_atoms_on_each_half": {"lower": 2, "upper": 0}, "outer_layers_of_each_relaxed_half_ending_at_its_face": {"lower": "8 W / 7 W / 2 S", "upper": "8 W / 8 W"}, "work_functions_of_the_parted_faces_in_r²SCAN_eV": {"lower half": 4.92, "upper half": 4.83}}}, "other_low_forms": [{"r²SCAN_energy_over_the_given_form_J_m2": 0.037, "r²SCAN_specific_resistance_fOhm_m2": 0.603}], "with_copper_for_comparison": {"Cu(111) | about 3 S atoms per nm² | Cu(111)": {"specific_resistance_fOhm_m2": {"r²SCAN": 0.377, "PBEsol": 0.358, "LAK": 0.395}, "work_of_separation_J_m2": {"r²SCAN": 2.39, "PBEsol": 2.62, "RPBE": 1.65}}}, "bonds_and_charges_in_r²SCAN": {"S": {"its_atoms": {"S": {"atoms": 2, "mean_bader_charge_e": -1.07}}, "their_neighbours": {"S-S": {"shortest_A": 2.17, "within_2.52_A": {"for_each_atom": 1.0, "mean_A": 2.17}}, "S-W": {"shortest_A": 2.33, "within_3.0_A": {"for_each_atom": 5.0, "mean_A": 2.34}}}, "the_leads'_atoms_within_its_range_of_heights": {"W": {"atoms": 7, "mean_bader_charge_e": 0.12}}, "the_leads'_atoms_that_it_touches_beyond_that_range": {"W": {"atoms": 6, "mean_bader_charge_e": 0.15}}}, "the leads' deeper relaxed planes": {"lower W": {"W": {"atoms": 13, "mean_bader_charge_e": 0.02}}, "upper W": {"W": {"atoms": 16, "mean_bader_charge_e": 0.01}}}, "net_bader_charge_e_per_nm2": {"S": -3.8}}, "notes": ["From the bottom up, the repeat's layers of atoms around the S are 8 W / 8 W / 1 S / 7 W / 1 S / 8 W / 8 W, with 2.2, 1.5, 0.8, 0.8, 1.5 and 2.2 Å between their mean heights. Those foreign atoms have 1 bond to each other. The plane there that the fewest bonds between the leads' atoms cross has 84% as many as in the lower crystal, counting a bond as fading from 2.83 to 3.16 Å."], "structure": {"about": "The relaxed slab. Its first 16 atoms and its next 16 are perfect crystal, which the lower and the upper lead continue.", "cell_A": [[7.7624, 0.0, 0.0], [2.5875, 7.3185, 0.0], [0.0, 0.0, 34.0]], "atoms_A": [["W", 5.175, 3.659, 8.741], ["W", 5.175, 6.404, 8.741], ["W", 2.587, 1.83, 8.741], ["W", 2.587, 4.574, 8.741], ["W", 0.0, 0.0, 8.741], ["W", 7.762, 2.744, 8.741], ["W", 7.762, 5.489, 8.741], ["W", 5.175, 0.915, 8.741], ["W", 6.469, 4.574, 6.5], ["W", 3.881, 0.0, 6.5], ["W", 3.881, 2.744, 6.5], ["W", 3.881, 5.489, 6.5], ["W", 1.294, 0.915, 6.5], ["W", 1.294, 3.659, 6.5], ["W", 9.056, 6.404, 6.5], ["W", 6.469, 1.83, 6.5], ["W", 1.345, 0.823, 24.578], ["W", 1.345, 3.568, 24.578], ["W", 9.107, 6.312, 24.578], ["W", 6.52, 1.738, 24.578], ["W", 6.52, 4.482, 24.578], ["W", 6.52, 7.227, 24.578], ["W", 3.933, 2.653, 24.578], ["W", 3.933, 5.397, 24.578], ["W", 2.639, 7.227, 26.818], ["W", 7.814, 2.653, 26.818], ["W", 7.814, 5.397, 26.818], ["W", 5.226, 0.823, 26.818], ["W", 5.226, 3.568, 26.818], ["W", 5.226, 6.312, 26.818], ["W", 2.639, 1.738, 26.818], ["W", 2.639, 4.482, 26.818], ["W", 1.281, 0.845, 15.539], ["W", 1.29, 3.612, 15.566], ["W", 9.082, 6.359, 15.539], ["W", 6.521, 1.782, 15.517], ["W", 6.532, 4.557, 15.541], ["W", 6.487, 7.246, 15.517], ["W", 3.919, 5.473, 15.565], ["W", 2.585, 1.778, 13.24], ["W", 2.517, 4.671, 13.115], ["W", 0.009, 0.002, 13.251], ["W", 7.771, 2.731, 13.251], ["W", 7.752, 5.476, 13.252], ["W", 5.208, 0.863, 13.22], ["W", 5.219, 3.639, 13.24], ["W", 5.181, 6.388, 13.253], ["W", 3.882, 2.74, 10.986], ["W", 3.891, 5.493, 10.979], ["W", 1.294, 0.907, 10.989], ["W", 1.285, 3.651, 10.978], ["W", 9.048, 6.412, 10.976], ["W", 6.471, 1.827, 10.992], ["W", 6.472, 4.57, 10.988], ["W", 3.881, -0.005, 10.993], ["W", 5.228, 3.622, 17.836], ["W", 5.223, 6.333, 17.822], ["W", 2.595, 1.76, 17.835], ["W", 2.606, 4.537, 17.854], ["W", 2.65, 7.241, 17.824], ["W", 7.803, 2.667, 17.824], ["W", 7.805, 5.396, 17.824], ["W", 5.296, 0.731, 17.956], ["W", 3.932, 2.659, 20.091], ["W", 3.932, 5.404, 20.085], ["W", 1.341, 0.829, 20.09], ["W", 1.343, 3.573, 20.086], ["W", 9.116, 6.306, 20.102], ["W", 6.53, 1.747, 20.102], ["W", 6.52, 4.492, 20.09], ["W", 6.512, 7.224, 20.1], ["W", 2.639, 1.742, 22.331], ["W", 2.641, 4.481, 22.329], ["W", 2.64, 7.227, 22.333], ["W", 7.816, 2.657, 22.332], ["W", 7.815, 5.398, 22.332], ["W", 5.228, 0.824, 22.334], ["W", 5.226, 3.57, 22.332], ["W", 5.224, 6.313, 22.332], ["S", 3.468, 3.321, 14.758], ["S", 4.341, 2.086, 16.318]]}, "run_times": ["r²SCAN relaxation of a bulk crystal, in our DFT code (1 atoms): 5 s on 8 vCPUs (AMD EPYC).", "r²SCAN relaxation of the bulk crystals on their common plane lattice, in our DFT code (1 atoms): 11 s on 16 vCPUs (AMD EPYC).", "search for the stack's forms with the learned potentials PET-MAD-XS and PET-MAD, 4 runs (81 atoms): 895 to 1,219 s each on 16 vCPUs (AMD EPYC).", "r²SCAN relaxation of the stack, in our DFT code, 5 runs (80 to 81 atoms): 265 to 693 s each on 16 vCPUs (AMD EPYC, Intel Xeon 6975P-C, Intel Xeon Platinum 8488C).", "r²SCAN single point of a strained bulk crystal, in our DFT code (1 atoms): 15 s on 16 vCPUs (AMD EPYC).", "r²SCAN single point, in our DFT code, 4 runs (40 to 81 atoms): 372 to 2,053 s each on 16 vCPUs (AMD EPYC, Intel Xeon, Intel Xeon 6975P-C, Intel Xeon Platinum 8488C).", "search for the weakest cut with the learned potentials PET-MAD-XS and PET-MAD, 2 runs (81 atoms): 116 to 182 s each on 16 vCPUs (AMD EPYC).", "r²SCAN relaxation of one of the parted halves, in our DFT code, 12 runs (33 to 48 atoms): 41 to 202 s each on 16 vCPUs (AMD EPYC, AMD EPYC 9R45, Intel Xeon, Intel Xeon 6975P-C, Intel Xeon Platinum 8488C).", "PBEsol relaxation of a bulk crystal, in our DFT code (1 atoms): 4 s on 8 vCPUs (AMD EPYC).", "PBEsol single point, in our DFT code, 3 runs (40 to 81 atoms): 371 to 619 s each on 16 vCPUs (Intel Xeon, Intel Xeon 6975P-C).", "RPBE relaxation of a bulk crystal, in our DFT code (1 atoms): 5 s on 8 vCPUs (AMD EPYC).", "RPBE single point, in our DFT code, 3 runs (40 to 81 atoms): 163 to 637 s each on 16 vCPUs (AMD EPYC, Intel Xeon 6975P-C, Intel Xeon Platinum 8488C).", "r²SCAN transmission in our DFT code, 2 runs (161 atoms): 65 to 78 s each on one H100.", "PBEsol transmission in our DFT code (161 atoms): 71 s on one H100.", "LAK transmission in our DFT code (161 atoms): 119 s on one H100.", "PBEsol+SOC transmission in our DFT code (161 atoms): 310 s on one H100."]}